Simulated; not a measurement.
{"formula": "ZnPtTeO6", "space_group": "P-31c", "property": "band gap under pressure", "method": {"name": "r²SCAN, from cells of slightly less and more volume with the shape and atoms relaxed, at 0 K", "program": "dft", "known_error": "In our tests of r²SCAN on nine mostly stiff crystals without moments, the gap's dE/d ln V was on average 1.0 eV from the measured one and its dE/dP 7 meV per GPa, though a soft crystal's error per GPa can be many times that."}, "notes": ["The slopes leave out spin–orbit coupling, which can change them.", "The remaining notes are on the crystal's structure and ground state.", "The gap of an oxide of Zn, Cd, In or tetravalent Sn in r²SCAN is often half the real one."], "values": {"gap_slope_with_pressure_meV_per_GPa": 35.0, "gap_slope_with_log_volume_eV": -4.84, "least_direct_gap_slope_with_log_volume_eV": -1.68, "hydrostatic_bulk_modulus_GPa": 138}, "structure": {"cell": {"a": 5.136, "c": 8.893}, "sites": [["Zn", "2b", 0, 0, 0], ["Pt", "2c", "1/3", "2/3", 0.25], ["Te", "2d", "2/3", "1/3", 0.25], ["O", "12i", 0.0091, 0.3541, 0.6317]], "relaxed_in": "r²SCAN", "starting_structure": "a calculated one from the Alexandria database"}, "ground_state": {"method": "r²SCAN", "program": "dft", "energy_above_hull_meV_per_atom": 9, "band_gap_eV": 2.08, "band_gap_with_spin_orbit_eV": 2.05, "magnetic_order": "none"}, "notes_on_the_results": {"notes": ["With 2% less and more volume (steps of 0.02 in ln V), and the shape and atoms relaxed, the pressure changes by +2.91 and −2.63 GPa, which is a bulk modulus of 138 GPa. Each 1% of volume changes a by 0.17% and c by 0.66%.", "The r²SCAN gap changes by +98 meV when squeezed and by −96 meV when stretched, so dE/d ln V is −4.84 eV and dE/dP is 35.0 meV per GPa.", "The least direct gap changes by +34 meV when squeezed and by −34 meV when stretched, so its dE/d ln V is −1.68 eV and its dE/dP is 12.1 meV per GPa.", "The remaining notes are on the crystal's structure and ground state.", "The crystal lies 9 meV per atom above another structure of this formula, one built by analogy with a form of NiPtTeO₆, in space group P4_2nm."]}, "run_times": {"this_property": ["r²SCAN relaxation in a fixed cell, 5 runs (18 atoms, 320 k-points): from 9 s (1 step) to 24 s (4 steps) on 16 vCPUs (AMD EPYC), summing to 73 s.", "r²SCAN single point with band energies, 3 runs (18 atoms, 48 k-points, bands at 27 k-points): 9 s each on 4 vCPUs (AMD EPYC), summing to 27 s.", "Together these used 21 vCPU-minutes."]}}